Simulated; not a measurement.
{"formula": "Cs2Ag2TiS4", "space_group": "P4_2/mcm", "property": "relaxed structure and ground state", "method": {"name": "rVV10", "program": "VASP 6.6.1", "in_general": "The crystal is relaxed with density functional theory in VASP, a plane-wave PAW code, using rVV10, a nonlocal van der Waals functional, with spin. DFT starts from a learned potential's guess (PET-MAD or PET-OMat) where that lies near the starting structure, and from the starting structure too where the guess goes far. A few collinear magnetic orders are tried wherever a moment survives, and the relaxation keeps the starting symmetry unless such an order lowers it. All this is at 0 K, for perfectly ordered crystals, without zero-point energy, spin–orbit coupling or a Hubbard U. VASP gives the energies, forces and stresses, and our own optimiser moves the atoms and the cell, with the stress corrected for the finite cutoff."}, "values": {"volume_Å3_per_atom": 27.96, "density_g_per_cm3": 4.34, "formation_energy_eV_per_atom": -1.078, "band_gap_eV": 1.51, "least_direct_gap_eV": 1.78, "magnetic_order": "none"}, "structure": {"cell": {"a": 6.076, "c": 13.63}, "sites": [["Cs", "4i", 0.273, 0.273, 0], ["Ag", "4e", 0, 0.5, 0.25], ["Ti", "2b", 0, 0, 0.25], ["S", "8o", 0.2144, 0.2144, 0.3532]], "relaxed_in": "rVV10", "starting_structure": "a measured one from the Crystallography Open Database", "before_relaxation": {"space_group": "P4_2/mcm", "cell": {"a": 6.024, "c": 13.566}, "sites": [["Cs", "4i", 0.2714, 0.2714, 0], ["Ag", "4e", 0, 0.5, 0.25], ["Ti", "2b", 0, 0, 0.25], ["S", "8o", 0.2148, 0.2148, 0.3519]]}}, "measured": ["Measured at 153 K: a = 6.024 Å and c = 13.566 Å (Huang and Ibers, Inorganic Chemistry, 2001; COD 4319682). The relaxed volume is 2.2% larger. In the measured cell, the relaxed fractional coordinates put every atom within 0.02 Å of its measured place."], "notes_on_the_results": {"notes": ["Relaxed Cs₂Ag₂TiS₄: space group P4_2/mcm, 18 atoms in the primitive cell, 27.96 Å³ per atom, 4.34 g/cm³", "Neighbours: Cs has 8 S (4 at 3.59 and 4 at 3.72 Å) [CsS₈ cube]. Ag has 4 S at 2.59 Å and 2 Ti at 3.04 Å [AgS₄ tetrahedron, angles 96 to 120°]. Ti has 4 S at 2.32 Å and 4 Ag at 3.04 Å [TiS₄ tetrahedron, angles 105 to 112°]. S has 1 Ti at 2.32 Å, 2 Ag at 2.59 Å and 4 Cs (2 at 3.59 and 2 at 3.72 Å). The shortest Cs–Cs distance is 3.90 Å.", "Formation energy: −1.078 eV per atom, from bcc Cs (space group Im-3m), fcc Ag (space group Fm-3m), hcp Ti (space group P6_3/mmc) and orthorhombic S₈ (space group Fddd).", "Magnetism: no moments survive from a start with parallel spins.", "Band gap (rVV10): 1.51 eV, indirect, from M to Γ. The least direct gap is 1.78 eV, at M."]}, "run_times": {"this_calculation": ["VASP, rVV10 single point, 2 runs (18 atoms): 85 s (18 k-points, spin-polarised, light settings) and 1.7 min (75 k-points) on 32 vCPUs (AMD EPYC).", "The learned potential PET-OMat, finite-difference Hessian to precondition DFT's relaxation (18 atoms): 10 s on 4 vCPUs (AMD EPYC).", "VASP, rVV10 relaxation (18 atoms, 18 k-points, 4 steps): 3.2 min on 32 vCPUs (AMD EPYC).", "VASP, rVV10 single point with band energies (18 atoms, 18 k-points, bands at 41 k-points): 3.3 min on 32 vCPUs (Intel Xeon).", "Together these used 5.2 vCPU-hours."]}}